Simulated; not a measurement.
{"property": "adsorption energy beyond DFT", "adsorbate": "NH3", "adsorbate_name": "ammonia", "adsorbate_formula": "H3N", "surface": "Ru(0001), with a full layer of H in fcc hollows", "series": ["Adsorption of the hydrides of C, N, O and F on Ru(0001), with a full layer of H in fcc hollows, changing the element", "Adsorption of the hydrides of group 15 on Ru(0001), with a full layer of H in fcc hollows, changing the element", "Adsorption of ammonia and the methylamines on Ru(0001), with a full layer of H in fcc hollows, changing the number of methyl groups", "Adsorption of ammonia and the primary amines, RNH2, on Ru(0001), with a full layer of H in fcc hollows, changing the group R", "Adsorption of NHx on Ru(0001), with a full layer of H in fcc hollows, changing the number of H", "Adsorption of NH3 on Ru(0001), changing how the surface is ended"], "definition": "The energy of the slab with one adsorbate, less those of the relaxed clean slab and the free adsorbate, so that a negative one means binding. It has no zero-point, thermal or spin–orbit term.", "slab": "The slab was cut from the bulk crystal, with 4 atomic layers. The lowest 2 are held at the bulk's places. Its cell has 64 Ru and 16 H, and one adsorbate on one side, which is 0.99 per nm².", "structures": "A value beyond DFT is from single points on r²SCAN+rVV10's lattice and structures, and not at its own minimum. The structure with the adsorbate is the lowest found in which it stays whole, from poses that learned potentials proposed. Its N is bonded to 1 Ru of the surface.", "methods": {"RPA": "Exact exchange and the RPA's correlation on PBEsol's orbitals, with PAW, cutoffs of 570 eV for the orbitals and 200 eV for the response, and the DFT code's own corrections for that cutoff and for the mesh. It takes the whole slab, without spin, in a cell 22 Å high, with a shifted 2×2 mesh, and the free adsorbate in a box. The slab has Fermi–Dirac smearing of 0.1 eV.", "the functionals": "Plane-wave PAW DFT, with a dipole correction and Gaussian smearing of 0.2 eV, extrapolated to none. r²SCAN+rVV10 relaxed the slabs at a cutoff of 570 eV with a shifted 2×2 mesh, and their energies are single points with a shifted 3×3 mesh. rev-vdW-DF2, vdW-DF2 and RPBE each relaxed the lowest structure and its references again, with no search of its own (so a looser form may be lower in it) and with the slab scaled to its own lattice, at 510 eV (570 for vdW-DF2). The free adsorbate is in a box, at Γ with 0.01 eV of smearing. The DFT code's cutoffs are the middle of a smooth edge, and its single points have its search for lower electronic states. The slab's runs have no spin."}, "known_errors": {"beyond DFT": "This sort of face and adsorbate is unchecked against measurements. Against 16 measured energies of NH₃ and small organic molecules on Cu, Ag, Au and Pt, RPA erred by 0.12 eV (18%) on average, and missed our marks for changes between like cases; r²SCAN+rVV10 erred by 0.22 eV (31%) in the same cases. In tests of convergence alone, a finer mesh or a higher response cutoff moved the RPA by 0.01 eV (1%) on average.", "the functionals": "This sort of face wasn't checked against measurements. On others r²SCAN+rVV10 mostly bound small adsorbates too strongly, with mean errors of 23% for atoms, radicals and CO on bare metals, 31% for other molecules there and 41% on bare conducting compounds. Against the RPA on its own structures, on Cu, Ru, Mo and TiN, r²SCAN+rVV10 bound molecules more strongly by 0.42 eV on average (44%, in 38 cases), and atoms and radicals by 0.45 eV (12%, in 17). rev-vdW-DF2 did so by 21% and 13%. In 70 random cases, two searches that were at least as thorough as this one differed by over 0.05 eV in five (by up to 1.2 eV, or about 50%), and in a sixth only one of them found a minimum with the molecule whole. So a lower structure is missed in a few per cent or more. In 25 cases, 1.3 to 2 times the area moved the energy by 0.02 eV on average (1%), and 0.19 at most. On ten metallic faces two more held layers moved CO's and O's energies by 0.06 eV on average (2%), and by 0.13 at most."}, "adsorption_energy_eV": {"RPA": -0.2, "r²SCAN+rVV10": -0.4, "rev-vdW-DF2": -0.33, "vdW-DF2": -0.21, "RPBE": -0.02}, "agreement": "All the methods agree on the sign.", "structure": {"about": "In Å, from the slab's nearest atom, with z along the outward normal.", "cell_ang": [[10.788, 0.0, 0.0], [-5.394, 9.343, 0.0], [0.0, 0.0, 24.0]], "adsorbate": ["N -1.54 0.89 1.46", "H -2.37 1.37 1.80", "H -1.54 -0.07 1.81", "H -0.72 1.37 1.81"], "nearest_atoms_of_the_slab": ["H 0.00 0.00 0.00", "H -3.08 -0.01 0.00", "H -1.53 2.67 0.00", "Ru -1.53 0.89 -0.90", "H -4.20 2.42 0.05", "H -1.53 -2.19 0.05", "H 1.13 2.42 0.05", "Ru -2.89 3.23 -1.00", "Ru -4.24 0.89 -1.00", "Ru -0.17 3.23 -1.00", "Ru -2.89 -1.47 -1.00", "Ru -0.18 -1.47 -1.01", "Ru 1.18 0.89 -1.01", "H -5.59 0.11 0.03", "H -4.22 -2.24 0.03", "H -0.17 4.78 0.03", "H -2.89 4.78 0.03"]}, "run_times": ["the RPA on PBEsol's orbitals, in the DFT code, 2 runs (80 to 84 atoms): 154 to 155 s each on one H200.", "the RPA on PBEsol's orbitals, for the free adsorbate, in the DFT code (4 atoms): 13 s on one H100."]}